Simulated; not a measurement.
{"material": "amorphous SiO₂/largely crystalline HfO₂ with an oxide layer of 75% U and 25% Al", "family": "dipole layers between amorphous silica and largely crystalline hafnia", "design": {"dopant": "U", "codopant": "Al", "share": 25}, "added_cations_1e14_per_cm2": {"Al": 1.81, "U": 5.44}, "method": "Learned potentials made this structure. NEP89 quenched the two films, and PET-MAD relaxed them, and then, with every mass set to 25 u, melted the middle of the stack at 5000 K, held it at 3200 K for 4.5 ps, cooled it to 1400 K in 9 ps and then to 100 K, and relaxed it. r²SCAN at 500 eV (PAW, Γ point, dipole correction) then relaxed it for up to 12 steps, towards 0.12 eV/Å. Atoms tagged 0 stayed where the potentials put them, and those tagged 2 moved as one body. The undoped stacks' and crystalline oxides' values were calculated beforehand in the DFT code, with the same PAW files. A threshold shift is the vacuum step of a blank, which is the same stack with a layer of HfO₂, less this stack's.", "check_against_measurements": "This method missed its check: for six elements, differences between mean shifts were 0.32 V off, where 0.25 was allowed and predicting no change gives 0.44. That supports a large change's direction, and not its size. The other quantities are unchecked. Measured with Al alone, in other stacks: +40 mV for each 10¹⁴/cm² (Suarez-Segovia et al., IEEE Electron Device Letters), and +0.12 V for 0.56 nm of its oxide (Zheng et al., IEEE Transactions on Electron Devices, 2022). No measured shift was compared for U.", "limits": "There is no silicon channel, gate metal or fixed charge, and the layer was put at the interface by hand. The potentials have no explicit long-range electrostatics. PET-MAD's energies favour large dipoles more than r²SCAN's do, so it probably exaggerates differences between layers. The slab's free faces can set its gap. The melt's height is fixed by an assumed volume for each oxide, which the added thickness mostly repeats.", "note": "This is one small glass. Its step scatters from glass to glass by 0.6 to 1.2 V, depending on the layer, so only the mean of many is a prediction. A state's shares are as the DFT code divides it among the atoms, and another division would give other shares.", "zero_of_the_shifts": "The blank only adds HfO₂ to HfO₂, which should shift nothing, yet its vacuum step lies 0.26 ± 0.05 V from that of the stack with no layer, for an unknown cause. So the zero of these shifts is unsure by about that much, and those from the blank were mostly more negative than the measured ones. This layer's mean shift is negative from the blank and positive from the stack with no layer, so the calculation doesn't show which way it moves a threshold.", "threshold_shift_of_all_cells_V": {"mean": -0.113, "standard_error": 0.063, "cells": 118, "mean_from_the_stack_with_no_layer": 0.161}, "r2SCAN": {"vacuum_step_hafnia_less_silica_eV": -0.602, "slab_gap_eV": 1.735, "highest_filled_state_shares": {"O": 0.96, "Si": 0.0, "Hf": 0.04, "Al": 0.0, "U": 0.0}, "lowest_empty_state_shares": {"O": 0.12, "Si": 0.0, "Hf": 0.01, "Al": 0.0, "U": 0.87}, "threshold_shift_V": -0.812, "largest_force_left_eV_per_angstrom": 0.395, "dopants": {"Al": {"effective_coordination_number": 3.85, "oxygen_bond_angstrom": 1.76, "share_of_its_oxygens_on_Si": 0.43, "share_of_its_oxygens_on_Hf": 0.57}, "U": {"effective_coordination_number": 3.94, "oxygen_bond_angstrom": 1.97, "share_of_its_oxygens_on_Si": 0.04, "share_of_its_oxygens_on_Hf": 0.78}}, "Si_O_Si_bridges": 45, "oxygens_on_one_Si": 6, "O_O_bonds": 0}, "structure_from_the_learned_potentials": {"cell_angstrom": [10.5, 10.5, 30.0], "elements": "O O O O O Si Si O Si Si Si O Si Si O O O Si O Si Si O O Si Si Si O O O O O Si O O O O O O O O Si O O O Si O O O O O O O O Si O O O Si Si O Si Si Si O Si O Si O O O O O Hf O O O Hf O Hf O O O O O O O Hf O O O Hf Hf O O O O Hf O O O O O O Hf Hf O Hf O Hf O O Hf O O Hf Hf O O Hf O Hf O Hf O Hf O Hf O O Hf O Hf O O Hf O O O O O O O Hf Hf O Al Al O U O O O O O O O U U O U O O O O U O O U O O O O O", "tags": "10101100000011110010110100110001001100111010000101011100101101001011011021122222121211221221222121211111111222211122211221121112221212122121121111111111111111111111111111111", "positions_angstrom": [[9.47, 7.311, 10.263], [6.463, 9.793, 5.229], [8.283, 5.95, 12.24], [7.145, 3.904, 5.61], [5.758, 5.044, 12.702], [9.465, 0.654, 9.061], [5.062, 9.721, 6.067], [4.737, 3.018, 6.153], [2.286, 0.317, 6.147], [1.471, 7.931, 7.416], [6.609, 5.971, 8.502], [3.157, 4.156, 7.883], [1.825, 6.217, 11.636], [8.604, 5.993, 10.635], [1.229, 8.114, 8.963], [6.879, 8.007, 16.761], [5.326, 6.929, 8.128], [5.747, 4.28, 6.345], [1.328, 7.811, 11.371], [3.699, 2.698, 7.343], [0.252, 8.337, 10.206], [4.586, 3.435, 11.042], [3.79, 0.089, 5.511], [4.315, 4.374, 12.388], [8.681, 3.822, 6.178], [6.807, 9.943, 8.496], [10.128, 9.878, 9.92], [4.023, 8.752, 10.844], [4.597, 8.189, 5.958], [6.177, 4.528, 7.896], [0.676, 4.201, 8.522], [3.867, 2.314, 10.086], [8.748, 3.639, 7.798], [8.982, 10.395, 5.29], [2.392, 5.989, 15.106], [7.067, 5.981, 10.036], [1.889, 9.407, 6.858], [8.011, 6.479, 7.782], [9.849, 2.102, 9.702], [7.808, 0.605, 9.071], [2.115, 4.3, 9.153], [4.516, 2.015, 8.562], [3.939, 3.356, 13.588], [9.978, 0.842, 7.506], [9.97, 1.032, 5.89], [5.452, 10.163, 7.606], [8.366, 7.775, 5.467], [2.376, 2.914, 9.941], [2.732, 6.909, 7.164], [5.438, 10.075, 12.224], [0.962, 0.732, 5.283], [1.048, 3.172, 12.489], [3.628, 0.892, 10.797], [3.781, 10.118, 11.724], [9.45, 2.54, 5.531], [2.49, 1.681, 7.02], [6.194, 7.545, 11.994], [7.912, 9.303, 5.808], [5.64, 8.762, 11.164], [6.469, 9.072, 9.829], [9.066, 6.73, 6.522], [6.775, 6.27, 12.805], [4.341, 6.862, 6.818], [4.889, 5.607, 5.913], [3.683, 2.678, 15.058], [9.337, 5.275, 5.84], [9.769, 3.595, 9.057], [9.674, 8.363, 13.191], [0.046, 7.358, 6.852], [0.658, 5.81, 12.714], [9.292, 4.61, 10.223], [7.828, 9.237, 7.442], [9.688, 9.437, 23.231], [9.629, 2.391, 21.113], [2.232, 2.947, 19.145], [0.301, 0.687, 22.951], [7.019, 7.686, 24.322], [5.868, 2.437, 24.761], [4.429, 2.435, 23.241], [3.06, 9.428, 24.704], [5.199, 1.451, 18.285], [0.616, 5.937, 24.767], [3.122, 9.12, 16.916], [5.869, 5.94, 24.761], [10.084, 2.672, 15.984], [4.504, 7.478, 18.977], [7.02, 4.188, 24.327], [3.059, 5.932, 24.715], [0.547, 0.915, 14.012], [0.301, 4.185, 22.954], [9.685, 2.437, 23.234], [8.98, 4.289, 17.101], [3.023, 0.685, 22.756], [5.548, 4.185, 22.945], [3.06, 2.427, 24.72], [2.106, 2.825, 15.435], [9.687, 5.937, 23.23], [6.529, 0.43, 20.501], [0.616, 2.434, 24.771], [9.858, 6.317, 20.82], [0.55, 4.567, 17.737], [0.343, 0.706, 19.111], [4.362, 9.233, 21.141], [8.083, 1.37, 15.186], [1.372, 9.562, 18.435], [4.928, 4.398, 19.162], [6.212, 6.747, 18.328], [5.55, 7.683, 22.936], [4.431, 5.933, 23.24], [3.026, 7.673, 22.755], [8.307, 2.441, 24.699], [3.405, 7.478, 20.584], [6.472, 0.534, 14.59], [7.023, 6.085, 20.266], [1.768, 7.682, 24.34], [1.766, 4.182, 24.347], [8.276, 4.187, 22.742], [8.156, 0.249, 18.514], [3.258, 4.024, 20.38], [8.276, 0.691, 22.742], [7.017, 0.688, 24.324], [9.117, 6.099, 18.195], [6.291, 4.344, 20.787], [8.307, 9.438, 24.692], [1.904, 0.009, 14.958], [8.938, 10.362, 16.062], [8.549, 8.935, 17.335], [3.024, 4.175, 22.763], [0.617, 9.435, 24.768], [4.433, 9.433, 23.233], [8.838, 2.496, 13.697], [1.768, 0.683, 24.342], [7.341, 8.313, 19.082], [0.304, 7.688, 22.946], [0.863, 2.307, 17.832], [5.868, 9.437, 24.754], [8.308, 5.941, 24.694], [4.884, 6.536, 16.454], [8.278, 7.685, 22.739], [3.0, 0.122, 19.298], [4.573, 2.633, 21.11], [5.546, 0.687, 22.939], [8.496, 7.807, 20.602], [5.901, 3.244, 17.667], [7.157, 3.003, 19.689], [5.975, 7.472, 15.404], [4.984, 10.28, 14.15], [7.527, 2.736, 16.535], [2.98, 7.475, 15.966], [3.11, 10.081, 13.147], [9.266, 9.542, 21.096], [3.259, 5.639, 12.259], [9.485, 2.796, 18.444], [2.02, 5.586, 10.124], [1.438, 8.561, 14.898], [7.084, 6.7, 14.313], [0.273, 3.028, 14.111], [8.794, 1.221, 19.947], [4.638, 3.315, 16.167], [0.439, 6.292, 18.961], [1.381, 0.523, 16.848], [1.721, 8.276, 19.953], [4.829, 8.602, 14.717], [1.44, 7.308, 17.523], [9.979, 6.919, 14.229], [9.446, 7.675, 15.955], [2.147, 5.73, 20.062], [4.766, 0.429, 19.94], [9.736, 5.135, 15.178], [10.012, 8.524, 18.703], [3.844, 1.018, 14.961], [7.019, 4.994, 17.499], [4.445, 5.718, 21.209]]}, "structure_after_r2SCAN": {"cell_angstrom": [10.5, 10.5, 30.0], "elements": "O O O O O Si Si O Si Si Si O Si Si O O O Si O Si Si O O Si Si Si O O O O O Si O O O O O O O O Si O O O Si O O O O O O O O Si O O O Si Si O Si Si Si O Si O Si O O O O O Hf O O O Hf O Hf O O O O O O O Hf O O O Hf Hf O O O O Hf O O O O O O Hf Hf O Hf O Hf O O Hf O O Hf Hf O O Hf O Hf O Hf O Hf O Hf O O Hf O Hf O O Hf O O O O O O O Hf Hf O Al Al O U O O O O O O O U U O U O O O O U O O U O O O O O", "tags": "10101100000011110010110100110001001100111010000101011100101101001011011021122222121211221221222121211111111222211122211221121112221212122121121111111111111111111111111111111", "positions_angstrom": [[9.507, 7.307, 10.17], [6.463, 9.793, 5.229], [8.381, 6.066, 12.204], [7.145, 3.904, 5.61], [5.891, 5.169, 12.618], [9.464, 0.659, 9.06], [5.062, 9.721, 6.067], [4.737, 3.018, 6.153], [2.286, 0.317, 6.147], [1.471, 7.931, 7.416], [6.609, 5.971, 8.502], [3.157, 4.156, 7.883], [1.905, 6.224, 11.584], [8.63, 6.016, 10.589], [1.264, 8.148, 8.964], [7.16, 8.341, 16.693], [5.326, 6.929, 8.128], [5.747, 4.28, 6.345], [1.338, 7.801, 11.364], [3.699, 2.698, 7.343], [0.268, 8.352, 10.195], [4.671, 3.505, 10.984], [3.79, 0.089, 5.511], [4.456, 4.477, 12.313], [8.681, 3.822, 6.178], [6.807, 9.943, 8.496], [10.128, 9.884, 9.912], [4.056, 8.82, 10.911], [4.597, 8.189, 5.958], [6.177, 4.528, 7.896], [0.676, 4.201, 8.522], [3.907, 2.366, 10.085], [8.748, 3.639, 7.798], [8.982, 10.395, 5.29], [2.988, 6.192, 14.764], [7.077, 6.01, 10.035], [1.889, 9.407, 6.858], [8.011, 6.479, 7.782], [9.856, 2.106, 9.7], [7.809, 0.622, 9.044], [2.119, 4.305, 9.14], [4.516, 2.015, 8.562], [4.184, 3.502, 13.563], [9.978, 0.842, 7.506], [9.97, 1.032, 5.89], [5.452, 10.163, 7.606], [8.366, 7.775, 5.467], [2.407, 2.944, 9.948], [2.732, 6.909, 7.164], [5.41, 10.21, 12.285], [0.962, 0.732, 5.283], [1.61, 3.209, 12.523], [3.69, 0.958, 10.808], [3.75, 10.195, 11.76], [9.45, 2.54, 5.531], [2.49, 1.681, 7.02], [6.292, 7.697, 12.041], [7.912, 9.303, 5.808], [5.663, 8.878, 11.221], [6.466, 9.139, 9.862], [9.066, 6.73, 6.522], [6.887, 6.397, 12.797], [4.341, 6.862, 6.818], [4.889, 5.607, 5.913], [3.899, 2.835, 15.016], [9.337, 5.275, 5.84], [9.77, 3.595, 9.053], [9.677, 8.516, 12.928], [0.046, 7.358, 6.852], [0.789, 5.746, 12.687], [9.286, 4.61, 10.216], [7.828, 9.237, 7.442], [9.961, 9.656, 23.192], [9.926, 2.671, 21.066], [2.537, 3.253, 18.981], [0.574, 0.906, 22.912], [7.293, 7.906, 24.283], [6.141, 2.656, 24.722], [4.702, 2.654, 23.203], [3.333, 9.647, 24.665], [5.7, 1.576, 18.255], [0.889, 6.156, 24.728], [3.142, 9.311, 16.799], [6.142, 6.159, 24.722], [10.307, 3.045, 15.91], [4.89, 7.737, 18.995], [7.293, 4.406, 24.288], [3.332, 6.151, 24.676], [0.662, 1.196, 14.112], [0.575, 4.404, 22.916], [9.958, 2.656, 23.195], [9.215, 4.608, 17.035], [3.296, 0.904, 22.717], [5.822, 4.404, 22.906], [3.333, 2.646, 24.681], [2.358, 3.131, 15.444], [9.96, 6.156, 23.191], [6.922, 0.537, 20.503], [0.89, 2.653, 24.732], [10.146, 6.65, 20.638], [0.651, 4.771, 17.823], [0.697, 1.103, 19.106], [4.66, 9.47, 21.09], [8.426, 1.758, 15.065], [1.792, 10.062, 18.393], [5.181, 4.568, 19.112], [6.556, 7.052, 18.25], [5.823, 7.902, 22.897], [4.704, 6.152, 23.202], [3.299, 7.892, 22.716], [8.58, 2.66, 24.66], [3.702, 7.706, 20.527], [6.783, 0.958, 14.44], [7.29, 6.321, 20.214], [2.041, 7.901, 24.302], [2.04, 4.401, 24.308], [8.549, 4.406, 22.703], [8.522, 0.477, 18.485], [3.496, 4.275, 20.304], [8.549, 0.91, 22.703], [7.29, 0.907, 24.286], [9.439, 6.557, 17.964], [6.527, 4.582, 20.756], [8.58, 9.657, 24.653], [2.004, 0.106, 14.88], [9.151, 10.727, 16.0], [8.899, 9.236, 17.226], [3.297, 4.394, 22.724], [0.89, 9.654, 24.729], [4.706, 9.652, 23.194], [9.195, 2.916, 13.555], [2.042, 0.902, 24.304], [7.785, 8.554, 18.985], [0.577, 7.907, 22.908], [1.099, 2.652, 17.719], [6.142, 9.656, 24.716], [8.581, 6.16, 24.655], [5.164, 6.848, 16.416], [8.551, 7.904, 22.7], [3.419, 0.53, 19.308], [4.834, 2.869, 21.068], [5.82, 0.906, 22.901], [8.674, 7.991, 20.644], [6.169, 3.436, 17.628], [7.411, 3.192, 19.726], [6.252, 7.776, 15.364], [5.344, 10.598, 14.158], [7.763, 3.084, 16.395], [3.253, 7.656, 15.778], [2.871, 10.139, 13.041], [9.602, 9.686, 20.983], [3.39, 5.712, 12.115], [9.643, 2.976, 18.344], [2.029, 5.619, 10.065], [1.523, 8.594, 14.813], [7.241, 6.837, 14.292], [0.607, 3.356, 14.017], [9.112, 1.5, 19.89], [4.897, 3.375, 16.139], [0.775, 6.646, 18.824], [1.667, 0.876, 16.764], [2.101, 8.511, 19.689], [5.117, 8.938, 14.698], [2.076, 6.835, 17.377], [10.079, 7.155, 14.051], [9.508, 8.065, 15.64], [2.385, 5.987, 20.084], [5.16, 0.738, 20.014], [9.939, 5.496, 15.167], [10.693, 8.871, 18.062], [3.992, 1.164, 14.787], [7.286, 5.229, 17.559], [4.73, 5.934, 21.152]]}, "run_times": ["melt and quench of 2 cells with the learned potential PET-MAD, 64 runs (173 atoms): 2,999 to 6,741 s each on 4 vCPUs (AMD EPYC, Intel Xeon).", "r²SCAN relaxation, 126 runs (173 atoms): 633 to 6,068 s each on 16 vCPUs (AMD EPYC, Intel Xeon).", "HSE06 single point, 4 runs (173 atoms): 687 to 966 s each on 16 vCPUs (AMD EPYC, Intel Xeon)."]}